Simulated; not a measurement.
{"formula": "C9H18B10", "space_group": "P-1", "property": "electric field gradients and quadrupole couplings", "method": {"name": "r²SCAN+rVV10", "program": "dft", "known_error": "In our tests on 74 crystals, 83 quadrupole couplings of various elements lay typically 10% from the measured ones, and within 25% four times in five, though small ones can be far off."}, "notes": ["The gradients are for atoms at rest. Vzz is the tensor's principal value of largest size. A coupling is the size of eQVzz/h, for the isotope's tabulated quadrupole moment Q (Stone, IAEA, INDC(NDS)-0833, 2021). A site's number counts its element's sites in the structure's order.", "Our tests had no ²H. Where water or a CH₃, NH₃ or NH₄ group turns, a measured coupling is an average, and can be far smaller.", "The remaining notes are on the crystal's structure and ground state.", "In a crystal of molecules, the gap in r²SCAN+rVV10 was typically 35 to 45% narrower than by G₀W₀ in our tests."], "values": {"sites": {"C1": {"Vzz_1e21_V_per_m2": 2.41, "asymmetry": 0.36}, "C2": {"Vzz_1e21_V_per_m2": 2.75, "asymmetry": 0.19}, "C3": {"Vzz_1e21_V_per_m2": 3.11, "asymmetry": 0.54}, "C4": {"Vzz_1e21_V_per_m2": 1.44, "asymmetry": 0.35}, "C5": {"Vzz_1e21_V_per_m2": 2.74, "asymmetry": 0.2}, "C6": {"Vzz_1e21_V_per_m2": -0.88, "asymmetry": 0.2}, "C7": {"Vzz_1e21_V_per_m2": -1.41, "asymmetry": 0.06}, "C8": {"Vzz_1e21_V_per_m2": 2.38, "asymmetry": 0.36}, "C9": {"Vzz_1e21_V_per_m2": 3.06, "asymmetry": 0.55}, "H1": {"Vzz_1e21_V_per_m2": 2.1, "asymmetry": 0.02, "isotope": "2H", "quadrupole_coupling_size_MHz": 0.145, "highest_NQR_line_MHz": 0.109}, "H2": {"Vzz_1e21_V_per_m2": 2.03, "asymmetry": 0.03, "isotope": "2H", "quadrupole_coupling_size_MHz": 0.141, "highest_NQR_line_MHz": 0.106}, "H3": {"Vzz_1e21_V_per_m2": 2.88, "asymmetry": 0.07, "isotope": "2H", "quadrupole_coupling_size_MHz": 0.199, "highest_NQR_line_MHz": 0.153}, "H4": {"Vzz_1e21_V_per_m2": 2.89, "asymmetry": 0.07, "isotope": "2H", "quadrupole_coupling_size_MHz": 0.2, "highest_NQR_line_MHz": 0.154}, "H5": {"Vzz_1e21_V_per_m2": 2.06, "asymmetry": 0.03, "isotope": "2H", "quadrupole_coupling_size_MHz": 0.143, "highest_NQR_line_MHz": 0.108}, "H6": {"Vzz_1e21_V_per_m2": 2.86, "asymmetry": 0.07, "isotope": "2H", "quadrupole_coupling_size_MHz": 0.198, "highest_NQR_line_MHz": 0.152}, "H7": {"Vzz_1e21_V_per_m2": 2.04, "asymmetry": 0.04, "isotope": "2H", "quadrupole_coupling_size_MHz": 0.141, "highest_NQR_line_MHz": 0.107}, "H8": {"Vzz_1e21_V_per_m2": 2.57, "asymmetry": 0.04, "isotope": "2H", "quadrupole_coupling_size_MHz": 0.177, "highest_NQR_line_MHz": 0.135}, "H9": {"Vzz_1e21_V_per_m2": 2.05, "asymmetry": 0.04, "isotope": "2H", "quadrupole_coupling_size_MHz": 0.142, "highest_NQR_line_MHz": 0.108}, "H10": {"Vzz_1e21_V_per_m2": 2.87, "asymmetry": 0.07, "isotope": "2H", "quadrupole_coupling_size_MHz": 0.199, "highest_NQR_line_MHz": 0.153}, "H11": {"Vzz_1e21_V_per_m2": 2.05, "asymmetry": 0.03, "isotope": "2H", "quadrupole_coupling_size_MHz": 0.142, "highest_NQR_line_MHz": 0.108}, "H12": {"Vzz_1e21_V_per_m2": 2.83, "asymmetry": 0.01, "isotope": "2H", "quadrupole_coupling_size_MHz": 0.196, "highest_NQR_line_MHz": 0.147}, "H13": {"Vzz_1e21_V_per_m2": 2.07, "asymmetry": 0.04, "isotope": "2H", "quadrupole_coupling_size_MHz": 0.143, "highest_NQR_line_MHz": 0.108}, "H14": {"Vzz_1e21_V_per_m2": 2.03, "asymmetry": 0.03, "isotope": "2H", "quadrupole_coupling_size_MHz": 0.14, "highest_NQR_line_MHz": 0.106}, "H15": {"Vzz_1e21_V_per_m2": 2.06, "asymmetry": 0.03, "isotope": "2H", "quadrupole_coupling_size_MHz": 0.142, "highest_NQR_line_MHz": 0.108}, "H16": {"Vzz_1e21_V_per_m2": 2.84, "asymmetry": 0.07, "isotope": "2H", "quadrupole_coupling_size_MHz": 0.196, "highest_NQR_line_MHz": 0.15}, "H17": {"Vzz_1e21_V_per_m2": 2.89, "asymmetry": 0.07, "isotope": "2H", "quadrupole_coupling_size_MHz": 0.2, "highest_NQR_line_MHz": 0.153}, "H18": {"Vzz_1e21_V_per_m2": 2.08, "asymmetry": 0.02, "isotope": "2H", "quadrupole_coupling_size_MHz": 0.144, "highest_NQR_line_MHz": 0.109}, "B1": {"Vzz_1e21_V_per_m2": -1.47, "asymmetry": 0.46, "Vzz_axis": "towards a neighbouring H", "isotope": "11B", "quadrupole_coupling_size_MHz": 1.44, "highest_NQR_line_MHz": 0.745}, "B2": {"Vzz_1e21_V_per_m2": -1.54, "asymmetry": 0.46, "Vzz_axis": "towards a neighbouring H", "isotope": "11B", "quadrupole_coupling_size_MHz": 1.51, "highest_NQR_line_MHz": 0.781}, "B3": {"Vzz_1e21_V_per_m2": -1.49, "asymmetry": 0.49, "Vzz_axis": "towards a neighbouring H", "isotope": "11B", "quadrupole_coupling_size_MHz": 1.46, "highest_NQR_line_MHz": 0.76}, "B4": {"Vzz_1e21_V_per_m2": -1.49, "asymmetry": 0.53, "Vzz_axis": "towards a neighbouring H", "isotope": "11B", "quadrupole_coupling_size_MHz": 1.47, "highest_NQR_line_MHz": 0.767}, "B5": {"Vzz_1e21_V_per_m2": -1.43, "asymmetry": 0.53, "Vzz_axis": "towards a neighbouring H", "isotope": "11B", "quadrupole_coupling_size_MHz": 1.4, "highest_NQR_line_MHz": 0.734}, "B6": {"Vzz_1e21_V_per_m2": -1.4, "asymmetry": 0.51, "Vzz_axis": "towards a neighbouring H", "isotope": "11B", "quadrupole_coupling_size_MHz": 1.38, "highest_NQR_line_MHz": 0.718}, "B7": {"Vzz_1e21_V_per_m2": -1.42, "asymmetry": 0.49, "Vzz_axis": "towards a neighbouring H", "isotope": "11B", "quadrupole_coupling_size_MHz": 1.4, "highest_NQR_line_MHz": 0.726}, "B8": {"Vzz_1e21_V_per_m2": -1.48, "asymmetry": 0.51, "Vzz_axis": "towards a neighbouring H", "isotope": "11B", "quadrupole_coupling_size_MHz": 1.46, "highest_NQR_line_MHz": 0.759}, "B9": {"Vzz_1e21_V_per_m2": -1.52, "asymmetry": 0.47, "Vzz_axis": "towards a neighbouring H", "isotope": "11B", "quadrupole_coupling_size_MHz": 1.49, "highest_NQR_line_MHz": 0.772}, "B10": {"Vzz_1e21_V_per_m2": -1.48, "asymmetry": 0.52, "Vzz_axis": "towards a neighbouring H", "isotope": "11B", "quadrupole_coupling_size_MHz": 1.45, "highest_NQR_line_MHz": 0.757}}}, "structure": {"cell": {"a": 6.557, "b": 10.101, "c": 10.318, "alpha": 89.3, "beta": 74.73, "gamma": 83.9}, "sites": [["C", "2i", 0.0002, 0.2267, 0.2912], ["C", "2i", 0.0483, 0.3383, 0.357], ["C", "2i", 0.1009, 0.1856, 0.1642], ["C", "2i", 0.2491, 0.2715, 0.074], ["C", "2i", 0.2458, 0.3808, 0.3351], ["C", "2i", 0.2882, 0.2441, 0.9232], ["C", "2i", 0.3443, 0.2091, 0.6179], ["C", "2i", 0.4354, 0.3205, 0.2434], ["C", "2i", 0.4425, 0.2588, 0.1266], ["H", "2i", 0.0033, 0.3608, 0.6523], ["H", "2i", 0.0378, 0.0697, 0.6805], ["H", "2i", 0.075, 0.6178, 0.558], ["H", "2i", 0.0744, 0.0911, 0.1266], ["H", "2i", 0.1025, 0.7521, 0.0543], ["H", "2i", 0.1218, 0.8312, 0.6504], ["H", "2i", 0.1436, 0.4802, 0.8922], ["H", "2i", 0.1768, 0.3749, 0.0925], ["H", "2i", 0.1994, 0.0047, 0.9371], ["H", "2i", 0.2653, 0.4556, 0.4043], ["H", "2i", 0.2622, 0.7947, 0.4071], ["H", "2i", 0.3626, 0.1975, 0.5112], ["H", "2i", 0.3696, 0.911, 0.1158], ["H", "2i", 0.4055, 0.6161, 0.1423], ["H", "2i", 0.4348, 0.4453, 0.5969], ["H", "2i", 0.4162, 0.677, 0.7286], ["H", "2i", 0.4131, 0.7985, 0.93], ["H", "2i", 0.4923, 0.9725, 0.6449], ["B", "2i", 0.0663, 0.2381, 0.8671], ["B", "2i", 0.1275, 0.3081, 0.7059], ["B", "2i", 0.1481, 0.1329, 0.7234], ["B", "2i", 0.2135, 0.3777, 0.8351], ["B", "2i", 0.2473, 0.0937, 0.8637], ["B", "2i", 0.3868, 0.3585, 0.6732], ["B", "2i", 0.4207, 0.0751, 0.7014], ["B", "2i", 0.4316, 0.7852, 0.3292], ["B", "2i", 0.4852, 0.3199, 0.8148], ["B", "2i", 0.4942, 0.8559, 0.1681]], "relaxed_in": "r²SCAN+rVV10", "starting_structure": "a measured one from the Crystallography Open Database"}, "ground_state": {"method": "r²SCAN+rVV10", "program": "dft", "energy_above_hull_meV_per_atom": 133, "magnetic_order": "none"}, "notes_on_the_results": {"notes": ["By Löwdin's projections, B2's p orbital along the axis of Vzz holds 0.99 electrons, and the two across it 0.67 each on average; B4's p orbital along the axis of Vzz holds 0.98 electrons, and the two across it 0.67 each on average; B9's p orbital along the axis of Vzz holds 0.99 electrons, and the two across it 0.67 each on average. These counts move charge from anions to cations, so they compare only between sites with like neighbours, and to about 0.03 electron. In our tests such counts followed large changes of a gradient, but not always those of about 10%."]}, "run_times": {"this_property": ["r²SCAN+rVV10 single point with electric field gradients (74 atoms, 60 k-points): 28 s on 16 vCPUs (AMD EPYC).", "r²SCAN+rVV10 single point (74 atoms, 60 k-points): 28 s on 16 vCPUs (AMD EPYC).", "Together these used 15 vCPU-minutes."]}}